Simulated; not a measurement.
{"formula": "Mg2Zr4Ti", "space_group": "Cmmm", "property": "magnetic ground state among collinear orders", "method": {"name": "r²SCAN", "program": "dft", "known_error": "On metals with no moment on V to Ni or in an f shell in our tests, it told rightly whether a magnet has a net moment or is an antiferromagnet in 4 of 7, gave moments to 7 of 18 that have no magnetic order, and made weak magnets' moments several times too large. Its competing phases and elements may have used any of our builds. Put on one zero, their energies agreed within 0.13 meV per atom in nine of ten, but about one magnetic run in fifty ended in another state."}, "notes": ["The moments are spins alone, and a site's is that within a sphere whose radius is about 0.4 of its atom's shortest bond.", "A label such as Zr2 counts that element's sites, in the structure's order."], "caution": "Some of these results are doubtful; see the notes after them.", "values": {"magnetic_order": "antiferromagnetic", "kind_of_order_is_decided_in_this_method": true, "net_moment_μB_per_formula_unit": 0.0, "site_moments_μB": {"Zr2": [0.04, -0.04], "Ti": [0.9, -0.9]}, "list_of_orders": [{"order": "the ground state's order (spins opposed in all of the Ti–Ti pairs at 3.08 Å and all at 3.10 Å)", "energy_meV_per_magnetic_atom": -8.0}, {"order": "no moments", "energy_meV_per_magnetic_atom": 0}]}, "structure": {"cell": {"a": 3.12, "b": 33.15, "c": 3.1}, "sites": [["Mg", "4i", 0, 0.2081, 0], ["Zr", "4i", 0, 0.0643, 0], ["Zr", "4j", 0, 0.3667, 0.5], ["Ti", "2c", 0.5, 0, 0.5]], "relaxed_in": "r²SCAN", "starting_structure": "a calculated one from the Alexandria database"}, "ground_state": {"method": "r²SCAN", "program": "dft", "energy_above_hull_meV_per_atom": 95}, "notes_on_the_results": {"notes": ["By their coarse meshes of k-points, the list's energies can be several meV off.", "Spins are opposed in all of the Ti–Ti pairs at 3.10 Å and in all at 3.12 Å. The spins form alternating (111) layers, 2.2 Å apart. DFT often gives a metal weak moments that the real one lacks, so this one's may not be real.", "This is the lowest state found from ten collinear starts. The list's distances and energies, per Ti, are from rougher runs with fewer k-points, on the structure relaxed from parallel spins. With the two compared states relaxed and with the full k-points, this state lies 14.2 meV per Ti below the state without moments."]}}